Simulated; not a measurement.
{"formula": "NaBr·2H2O", "space_group": "P2_1/c", "property": "band gap", "method": {"name": "HSE06, without phonons or spin–orbit coupling, but for the values that name the coupling", "program": "dft"}, "notes": ["The change that spin–orbit coupling makes to the gap is from HSE06 made self-consistent with it."], "values": {"band_gap_eV": 5.74, "gap_type": "direct", "valence_top_at": "Γ", "conduction_bottom_at": "Γ", "least_direct_gap_eV": 5.74, "band_gap_with_spin_orbit_eV": 5.62, "least_direct_gap_with_spin_orbit_eV": 5.62}, "structure": {"cell": {"a": 6.553, "b": 10.271, "c": 6.637, "beta": 115.31}, "sites": [["Na", "4e", 0.0099, 0.1674, 0.4533], ["O", "4e", 0.2073, 0.6851, 0.8303], ["O", "4e", 0.2211, 0.0115, 0.7234], ["H", "4e", 0.2183, 0.5969, 0.7807], ["H", "4e", 0.2434, 0.0405, 0.8714], ["H", "4e", 0.3609, 0.7036, 0.9373], ["H", "4e", 0.3707, 0.5135, 0.2392], ["Br", "4e", 0.2948, 0.1195, 0.2182]], "relaxed_in": "r²SCAN+rVV10", "starting_structure": "a calculated one from the Materials Project"}, "ground_state": {"method": "r²SCAN+rVV10", "program": "dft", "energy_above_hull_meV_per_atom": 0, "band_gap_eV": 4.96, "magnetic_order": "none"}, "notes_on_the_results": {"on_the_method": {"known_error": "In our tests on crystals other than halides to which it gave 4 to 6 eV, HSE06 missed 14 measured band gaps by 0.4 eV on average, nearly always too narrow, and 28 edges of absorption by as much, either way."}}, "run_times": {"this_property": ["HSE06 single point with band energies, 2 runs (32 atoms, bands at 7 k-points): 24 s (12 k-points) and 27 s (20 k-points) on 16 vCPUs (AMD EPYC).", "r²SCAN+SOC single point with band energies (32 atoms, 18 k-points, with a search for the band edges over many further k-points): 14 s on 16 vCPUs (AMD EPYC).", "HSE06+SOC single point (32 atoms, 12 k-points): 54 s on 16 vCPUs (AMD EPYC).", "r²SCAN single point (32 atoms, 24 k-points): 12 s on 4 vCPUs (AMD EPYC).", "r²SCAN single point (32 atoms, 96 k-points): 10 s on 16 vCPUs (AMD EPYC).", "r²SCAN single point with band energies, 3 runs (32 atoms, 24 k-points): from 6 s (bands at 20 k-points) to 9 s (bands at 86 k-points) on 16 vCPUs (AMD EPYC), summing to 23 s.", "Together these used 41 vCPU-minutes."]}}